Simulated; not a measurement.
{"step": "IrCl3* → IrCl2* + Cl*", "covered_by": "Ir*, 30 in the cell, or 19.1 a nm²", "face": "IrSi(011)", "about": "Part of a network of reactions for the thermal atomic layer deposition of IrSi on itself. The slab was cut from the crystal at rev-vdW-DF2's lattice (a = 5.556, b = 3.295, c = 6.265 Å), and is 7.4 Å thick, with its lowest 50% of atoms held and Si outermost. In rev-vdW-DF2 it had the lowest surface energy, by only 1 to 3%, of 38 endings of 9 low-index faces that aren't polar, each in its smallest cell, at chemical potentials midway between those of the film's equilibria with its two neighbouring solids. In rev-vdW-DF2's tests of this slab with Cl, CO and an adatom, a finer k-mesh than the energies' moved an energy of adsorption by up to 0.03 eV (1.6%), and more held layers by 0.07 eV (4.1%), where the percentages are of those energies' mean size.", "method": "Plane-wave PAW DFT in our DFT code. rev-vdW-DF2 made the structures and vibrations, from starts that learned potentials proposed, and r²SCAN+rVV10, optB88-vdW and RPBE are single points on those structures. optB88-vdW is close kin to rev-vdW-DF2, so their agreement shows little. RPBE has no dispersion, so it binds large fragments too weakly, to the slab and to each other. A star marks what is adsorbed. Energies are electronic, with no zero-point energy unless they say so. PET-MAD ran with D3 dispersion. The slab is Ir48Si48, with its lowest 48 atoms held, in a cell of 1.57 nm² by 25 Å, with a dipole correction. Its k-mesh is 2×2 shifted for structures and 2×2 shifted for energies, which are extrapolated from a Gaussian smearing of 0.2 eV. Each energy had a search for lower electronic states. rev-vdW-DF2's also tested for a magnet, and the other methods have spin only where it found one. In a bond or a structure the slab's atoms are marked (s) and the layer's (l), and z is from the slab's highest atom under the layer alone. Atoms count as bonded within 1.22 times the sum of their covalent radii plus 0.1 Å, and hollows of different stacking aren't told apart. Wavenumbers are with the slab held still, so by the reduced mass the stretch of a bond to one of its atoms is too low, by up to about half where that atom is much the lighter. The layer is held still too, so the stretch of a heavy atom's bond to one of its light atoms can be several times too low. The layer serves as the surface. Its atoms stay near their places in the lowest arrangement found in which all touch the slab, and none of the slab's moves by over about 1.8 Å. Each energy is taken against that layer alone. Whatever the equation names is added to the whole layer. Whether such a layer would form, or last at a process's temperature, isn't tested here. Each reactant and product is at its lowest found, in a cell of its own with the whole layer.", "the_layer_alone_in_rev-vdW-DF2": {"copies_by_their_bonds": {"Ir to 1 Si": 10, "Ir to 1 Ir and 2 Si": 6, "no bond to the slab": 4, "Ir to 1 Ir": 2, "Ir to 1 Ir and 1 Si": 2, "Ir to 2 Ir and 1 Si": 2, "Ir to 4 Ir and 2 Si": 2, "Ir to 4 Ir and 3 Si": 2}, "contacts_of_bonding_length_between_copies": {"Ir–Ir": 92}}, "search": "The learned potential PET-MAD began 18 scans and 40 guesses with the bonds half made, and refined the lowest. DFT tried 2 of its lowest paths, and a lower one may exist. Moves between sites are taken to be faster than the step.", "known_errors": ["Against 15 barriers of small molecules on Ru, Rh, Ir and NiAl, derived from measurements (three are those of functionals that match molecular beams, one of them RPBE), the mean absolute error was 0.41 eV (46% of the mean size) in rev-vdW-DF2, 0.50 (55%) in r²SCAN+rVV10, 0.35 (39%) in optB88-vdW and 0.16 (18%) in RPBE. On average rev-vdW-DF2 put the 7 from the gas 0.56 eV (77%) too low, the 5 splittings on the surface 0.29 eV (31%) too low and the 3 recombinations 0.28 eV (22%) too high. In rev-vdW-DF2, 29 differences between them of over 0.2 eV (0.87 on average) were 58% off, and 86% had the right sign. So rev-vdW-DF2 missed our pass mark (0.2 eV and 25%, with differences under 50% off and 85% right in sign). RPBE met it. Trends between faces are barely tested. No measured case had a halogen, a precursor or a large ligand, or was on Mo or a silicide.", "In all 26 whole reactions that were checked against tabulated enthalpies (of metal halides, carbonyls and RuO₄), all four methods put the way from the gaseous precursor to the film too far uphill, by a mean 1.6 to 1.9 eV a molecule (47% to 57% of the mean size). Their spread doesn't show this error, and how it's shared among the steps is unknown.", "That check is of clean faces. Among spectators only two values were checked, water's binding among O on Ru and CO's barrier to burning among O on Rh (with 0.44 of a layer, against the measured 0.5), and the mean absolute error was 0.18 eV (20% of the mean size) in rev-vdW-DF2, 0.33 (37%) in r²SCAN+rVV10, 0.18 (21%) in optB88-vdW and 0.27 (30%) in RPBE. These are too few for a pass.", "A lower arrangement may exist. A fragment that is no step's reactant has seldom had such a start.", "Of 161 random states and tops on covered faces, a search twice as long from another seed found one lower by over 0.1 eV for 29 (18%), by 1.12 eV at most, and only a higher one for 25. It found one for 1 of the 2 that had none.", "In 14 random cases with no spin in the narrower cells, VASP's r²SCAN+rVV10 gave the saddles' heights over their two ends within 0.008 eV of this program's on average (1.0% of their mean size), and 0.04 eV at worst."], "outcome": "The top is a saddle that was converged on DFT's forces, with a negative curvature along its mode. DFT relaxations from its two sides gave the structures before and after it. Those could stop at 0.05 eV/Å, so either may be a shelf and no true minimum.", "top_above_the_reactants_eV": {"covered": {"rev-vdW-DF2": 0.05, "r²SCAN+rVV10": 0.03, "optB88-vdW": 0.12, "RPBE": 0.19, "range": "0.16 eV, of values near zero (0.09 eV without RPBE)"}}, "top_above_the_free_molecule_eV": {"covered": {"rev-vdW-DF2": -6.08, "r²SCAN+rVV10": -6.36, "optB88-vdW": -5.86, "RPBE": -4.41, "range": "1.95 eV, 34% of their mean size (0.50 eV without RPBE)", "signs": "agree"}}, "rates": {"about": "By transition-state theory, at kT/h over the highest in free energy of the top and the two sides, with no tunnelling, diffusion or count of equivalent paths. Where two fragments meet, a constant is per site, and is to be multiplied by both coverages. The adsorbate's atoms vibrate harmonically on a rigid slab, with imaginary modes and those under 50 cm⁻¹ raised to that, which understates the entropy of what is loosely bound. They leave out the layer's own vibrations and the entropy of its arrangements. The products apart have no energy here, so no rise to them is counted.", "°C": [200, 300, 400], "forward": {"rev-vdW-DF2_zero_point_change_to_the_top_eV": -0.01, "rev-vdW-DF2_prefactor_over_the_top_at_300_°C_per_s": "2.5e+12", "log10_rate_constant_per_s": {"rev-vdW-DF2": [11.9, 12.0, 12.1], "r²SCAN+rVV10": [12.2, 12.2, 12.3], "optB88-vdW": [11.1, 11.4, 11.5], "RPBE": [10.4, 10.8, 11.0], "range": [1.8, 1.4, 1.3], "range_without_RPBE": [1.1, 0.8, 0.8]}}, "from_the_gas": {"about": "Of an ideal gas that is trapped at every collision, and then either leaves or takes this step, on 15 sites a nm².", "collisions_per_site_and_s_at_10_Pa": [4700.0, 4200.0, 3900.0], "log10_chance_per_collision": {"rev-vdW-DF2": [0.0, 0.0, 0.0], "r²SCAN+rVV10": [0.0, 0.0, 0.0], "optB88-vdW": [0.0, 0.0, 0.0], "RPBE": [0.0, 0.0, 0.0], "range": [0.0, 0.0, 0.0], "range_without_RPBE": [0.0, 0.0, 0.0]}}}, "in_rev-vdW-DF2": {"apart": {"IrCl3*": "Ir to 6 Ir; Cl to 1 Ir (×3)", "Cl*": "Cl to 2 Ir"}, "along_the_path": {"before": {"eV_against_the_top_on_the_structures_mesh": -0.01, "parting_Ir1–Cl3_Å": 2.64, "bonded": "Ir to 6 Ir; Cl to 1 Ir (×3)"}, "top": {"eV_against_the_top_on_the_structures_mesh": 0.0, "parting_Ir1–Cl3_Å": 2.91, "bonded": "Ir to 6 Ir; Cl to 1 Ir (×3)"}, "after": {"eV_against_the_top_on_the_structures_mesh": -0.14, "parting_Ir1–Cl3_Å": 4.05, "bonded": "Ir to 6 Ir; Cl to 1 Ir (×3)"}}, "at_the_top": {"bonds_to_the_slab_Å": {"Ir1–Ir(l)": [2.6, 2.64, 2.69, 2.71, 2.76, 2.81], "Cl2–Ir(l)": [2.36], "Cl3–Ir(l)": [2.31], "Cl4–Ir(l)": [2.36]}, "own_bonds_Å": {"Ir1–Cl2": 2.44, "Ir1–Cl4": 2.51}, "bader_charge_e": -0.75, "bader_charges_e": {"Ir1": 0.26, "Cl2": -0.32, "Cl3": -0.36, "Cl4": -0.32}, "work_function_eV": {"the_layer_alone": 5.57, "with_it": 5.62}, "wavenumbers_cm-1": "48i 66 76 83 108 127 135 152 176 262 269 281", "structure_Å": "Ir1 0.00 0.00 3.24; Cl2 1.02 1.49 4.87; Cl3 -2.33 -0.75 4.81; Cl4 0.80 -1.98 4.55; Ir(l) -0.33 -0.52 0.71; Ir(l) -0.14 2.05 1.50; Ir(l) 2.04 1.80 2.76; Ir(l) 0.07 -2.68 2.41; Ir(l) 2.06 -0.83 1.82; Ir(l) -2.33 0.62 2.00; Ir(l) -2.45 -1.94 2.83"}}, "notes": ["On the clean face's lowest proposed path DFT found no saddle, as it only falls towards the products, so there is no top to compare."], "doubts": ["Some of these results are doubtful; see the notes after them."], "notes_on_the_results": {"doubts": ["IrCl3* moves an atom of the slab or the layer by 0.97 Å, so it doesn't simply lie on the face as that was cut.", "In rev-vdW-DF2 2 of 4 starts of IrCl3* didn't stay as they were. The lowest of those became IrCl2* + Cl*, 0.17 eV below the given state, which may be short-lived.", "On PET-MAD 27 of 112 starts of IrCl3* broke up, so it may split as it lands. Its state is only the lowest that stayed whole.", "The top moves an atom of the slab or the layer by 0.9 Å, so it doesn't simply lie on the face as that was cut."]}, "run_times": ["a search for a fragment's layers with the learned potential PET-MAD (132 atoms): 4,849 s on 16 vCPUs (AMD EPYC).", "anneals by molecular dynamics, and relaxations with a learned potential, and not DFT (126 atoms): 136 s on one shared H100.", "relaxations with a learned potential, and not DFT (126 atoms): 2 s on one shared H100.", "rev-vdW-DF2 relaxation of a slab in our DFT code, 5 runs (126 atoms): 221 to 928 s each on 16 vCPUs (AMD EPYC, Intel Xeon).", "rev-vdW-DF2 single point on a slab in our DFT code, with a search for lower electronic states, 3 runs (126 to 130 atoms): 58 to 546 s each on 16 vCPUs (AMD EPYC, Intel Xeon).", "a search for a fragment's poses with the learned potential PET-MAD (130 atoms): 1,198 s on 16 vCPUs (AMD EPYC).", "a search for a step's saddles with the learned potential PET-MAD (130 atoms): 1,949 s on 16 vCPUs (Intel Xeon).", "rev-vdW-DF2 search for a saddle and its ends in our DFT code, with the learned potential PET-MAD choosing the steps (130 atoms): 2,173 s on 16 vCPUs (Intel Xeon).", "r²SCAN+rVV10 single point on a slab in our DFT code, with a search for lower electronic states, 2 runs (126 to 130 atoms): 339 to 519 s each on 16 vCPUs (AMD EPYC, Intel Xeon).", "optB88-vdW single point on a slab in our DFT code, with a search for lower electronic states, 2 runs (126 to 130 atoms): 67 to 82 s each on 16 vCPUs (AMD EPYC).", "RPBE single point on a slab in our DFT code, with a search for lower electronic states, 2 runs (126 to 130 atoms): 66 to 68 s each on 16 vCPUs (AMD EPYC, Intel Xeon).", "rev-vdW-DF2 force constants of an adsorbate by finite differences in our DFT code (130 atoms): 767 s on 16 vCPUs (AMD EPYC)."]}